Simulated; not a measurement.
{"series": "Hf0.5Zr0.5O2 with 4 X on cation sites, in a cell of 32 formula units, as a (001) film at -2% strain", "what_changes": "the element X", "about": "These values are gathered from the members' own records, and the series may have further members that aren't given here. A pair of members is compared in the methods that have both. The methods disagree on it if two put it in opposite orders, each by more than any stated margin, and it's otherwise too close to tell if one is within that margin. Signs are counted likewise. A percentage is null where the mean size is within the margin. Agreement between methods doesn't show that they're right.", "quantities": [{"quantity": "the monoclinic (P2₁/c) phase's energy over that of the polar phase in the film's named orientation, in meV per formula unit", "methods_and_checks": ["DFT, from structures that the learned potential PET-MAD proposed. Each semilocal functional has its own relaxations, and any other method is a single point on those of r²SCAN+rVV10. A film is a bulk cell, strained from its own composition's stress-free polar phase. This phase takes its lowest orientation on that plane in r²SCAN+rVV10, while the polar one that it's set against isn't turned. The other methods mostly keep that orientation, which needn't be their lowest. The nearest checks against measurements follow, for r²SCAN+rVV10. The tetragonal phase's energy over the monoclinic's at 0 K, against the heats of that change in hot HfO2 and ZrO2: 28% too high on 2 values (mark 30%); the change is 98% off. This missed our marks. Whether the dopants with which one lab found a high remanent polarisation (Y, La, Sr, Ba, Nd, Sm and Er) favour polar over monoclinic HfO2, at 6.25%, more than those with a low one (Al, Ga, In, Mg, Co and Ni): 42 of 42 pairs go the right way. This met our marks. The order within either group wasn't tested. Which way HfO2's phases move with more Y, Sr, Ba, Mg or Ce, against experiment: 5 of 6 go the right way. This met our marks. The wrong one is Mg's."], "members": [{"member": "Ce", "note": "Its own record lists a doubt. The cell that is listed as the monoclinic phase is strongly distorted, and lies 41% of the way to the tetragonal phase.", "r²SCAN": -18.4, "PBEsol": -15.6, "LDA": -3.5, "HSE06": -32.1}, {"member": "Ti", "r²SCAN+rVV10": -38.6, "r²SCAN": -52.2, "PBEsol": -54.3, "LDA": -42.7, "HSE06": -60.6}]}, {"quantity": "the tetragonal (P4₂/nmc) phase's energy over that of the polar phase in the film's named orientation, in meV per formula unit", "methods_and_checks": ["DFT, from structures that the learned potential PET-MAD proposed. Each semilocal functional has its own relaxations, and any other method is a single point on those of r²SCAN+rVV10. A film is a bulk cell, strained from its own composition's stress-free polar phase. This phase takes its lowest orientation on that plane in r²SCAN+rVV10, while the polar one that it's set against isn't turned. The other methods mostly keep that orientation, which needn't be their lowest. The nearest checks against measurements follow, for r²SCAN+rVV10. The tetragonal phase's energy over the monoclinic's at 0 K, against the heats of that change in hot HfO2 and ZrO2: 28% too high on 2 values (mark 30%); the change is 98% off. This missed our marks. Whether the dopants with which one lab found a high remanent polarisation (Y, La, Sr, Ba, Nd, Sm and Er) favour polar over monoclinic HfO2, at 6.25%, more than those with a low one (Al, Ga, In, Mg, Co and Ni): 42 of 42 pairs go the right way. This met our marks. The order within either group wasn't tested. Which way HfO2's phases move with more Y, Sr, Ba, Mg or Ce, against experiment: 5 of 6 go the right way. This met our marks. The wrong one is Mg's."], "members": [{"member": "Ce", "note": "Its own record lists a doubt. Of the Hf and Zr that could have eight bonds in the tetragonal cell, fewer keep them in r²SCAN (21%) than in r²SCAN+rVV10 (100%). So that cell has distorted there, and part of the difference between the functionals is one of structure.", "r²SCAN+rVV10": 16.3, "PBEsol": 10.6, "LDA": -6.6, "HSE06": 16.9}, {"member": "Ti", "note": "Its own record lists a doubt. The cell that is listed as tetragonal is so only on average. It has distorted with the cell's own period, and only 32% of the Hf and Zr that could have eight bonds keep them. An undistorted tetragonal phase would lie higher.", "r²SCAN": 7.9, "PBEsol": 8.9, "LDA": 11.6, "HSE06": -8.2}]}, {"quantity": "the best-oriented polar phase's energy over that of the polar phase in the film's named orientation, in meV per formula unit", "methods_and_checks": ["DFT, from structures that the learned potential PET-MAD proposed. Each semilocal functional has its own relaxations, and any other method is a single point on those of r²SCAN+rVV10. A film is a bulk cell, strained from its own composition's stress-free polar phase. This phase takes its lowest orientation on that plane in r²SCAN+rVV10, while the polar one that it's set against isn't turned. The other methods mostly keep that orientation, which needn't be their lowest. The nearest checks against measurements follow, for r²SCAN+rVV10. The tetragonal phase's energy over the monoclinic's at 0 K, against the heats of that change in hot HfO2 and ZrO2: 28% too high on 2 values (mark 30%); the change is 98% off. This missed our marks. Whether the dopants with which one lab found a high remanent polarisation (Y, La, Sr, Ba, Nd, Sm and Er) favour polar over monoclinic HfO2, at 6.25%, more than those with a low one (Al, Ga, In, Mg, Co and Ni): 42 of 42 pairs go the right way. This met our marks. The order within either group wasn't tested. Which way HfO2's phases move with more Y, Sr, Ba, Mg or Ce, against experiment: 5 of 6 go the right way. This met our marks. The wrong one is Mg's."], "members": [{"member": "Ce", "r²SCAN+rVV10": -24.1, "r²SCAN": -23.0, "PBEsol": -23.1, "LDA": -24.4, "HSE06": -26.0}, {"member": "Ti", "r²SCAN+rVV10": -17.1, "r²SCAN": -10.8, "PBEsol": -17.0, "LDA": -21.7, "HSE06": -23.8}], "agreement": {"margin": 2.0, "all methods": {"on_each_member's_sign": {"agree": 2, "disagree": 0}, "on_each_pair's_order": {"agree": 1, "disagree": 0}}, "r²SCAN against r²SCAN+rVV10": {"on_each_member's_sign": {"agree": 2, "disagree": 0}, "on_each_pair's_order": {"agree": 1, "disagree": 0}, "mean_difference": 3.7, "mean_absolute_difference_as_percent_of_the_mean_size": 18.0, "mean_absolute_difference_in_changes_between_members_as_percent_of_their_mean_size": 74.3}, "PBEsol against r²SCAN+rVV10": {"on_each_member's_sign": {"agree": 2, "disagree": 0}, "on_each_pair's_order": {"agree": 1, "disagree": 0}, "mean_difference": 0.55, "mean_absolute_difference_as_percent_of_the_mean_size": 2.7, "mean_absolute_difference_in_changes_between_members_as_percent_of_their_mean_size": 12.9}, "LDA against r²SCAN+rVV10": {"on_each_member's_sign": {"agree": 2, "disagree": 0}, "on_each_pair's_order": {"agree": 1, "disagree": 0}, "mean_difference": -2.45, "mean_absolute_difference_as_percent_of_the_mean_size": 11.9, "mean_absolute_difference_in_changes_between_members_as_percent_of_their_mean_size": 61.4}, "HSE06 against r²SCAN+rVV10": {"on_each_member's_sign": {"agree": 2, "disagree": 0}, "on_each_pair's_order": {"agree": 1, "disagree": 0}, "mean_difference": -4.3, "mean_absolute_difference_as_percent_of_the_mean_size": 20.9, "mean_absolute_difference_in_changes_between_members_as_percent_of_their_mean_size": 68.6}}}, {"quantity": "the polar phase's gap, in eV", "methods_and_checks": ["DFT, from structures that the learned potential PET-MAD proposed. Each semilocal functional has its own relaxations, and any other method is a single point on those of r²SCAN+rVV10. A film is a bulk cell, strained from its own composition's stress-free polar phase. The gap counts a defect's level. The nearest checks against measurements follow. The HSE06 gap, against a film of Hf0.5Zr0.5O2: 6% too high on 1 value (mark 10%). This met our marks."], "members": [{"member": "Ce", "r²SCAN+rVV10": 2.4, "r²SCAN": 2.35, "PBEsol": 2.11, "LDA": 2.16, "HSE06": 4.0}, {"member": "Ti", "r²SCAN+rVV10": 3.39, "r²SCAN": 3.36, "PBEsol": 2.99, "LDA": 3.0, "HSE06": 4.67}], "agreement": {"margin": 0.03, "all methods": {"on_each_member's_sign": {"agree": 2, "disagree": 0}, "on_each_pair's_order": {"agree": 1, "disagree": 0}}, "r²SCAN against r²SCAN+rVV10": {"on_each_member's_sign": {"agree": 2, "disagree": 0}, "on_each_pair's_order": {"agree": 1, "disagree": 0}, "mean_difference": -0.04, "mean_absolute_difference_as_percent_of_the_mean_size": 1.4, "mean_absolute_difference_in_changes_between_members_as_percent_of_their_mean_size": 2.0}, "PBEsol against r²SCAN+rVV10": {"on_each_member's_sign": {"agree": 2, "disagree": 0}, "on_each_pair's_order": {"agree": 1, "disagree": 0}, "mean_difference": -0.345, "mean_absolute_difference_as_percent_of_the_mean_size": 11.9, "mean_absolute_difference_in_changes_between_members_as_percent_of_their_mean_size": 11.1}, "LDA against r²SCAN+rVV10": {"on_each_member's_sign": {"agree": 2, "disagree": 0}, "on_each_pair's_order": {"agree": 1, "disagree": 0}, "mean_difference": -0.315, "mean_absolute_difference_as_percent_of_the_mean_size": 10.9, "mean_absolute_difference_in_changes_between_members_as_percent_of_their_mean_size": 15.2}, "HSE06 against r²SCAN+rVV10": {"on_each_member's_sign": {"agree": 2, "disagree": 0}, "on_each_pair's_order": {"agree": 1, "disagree": 0}, "mean_difference": 1.44, "mean_absolute_difference_as_percent_of_the_mean_size": 49.7, "mean_absolute_difference_in_changes_between_members_as_percent_of_their_mean_size": 32.3}}}, {"quantity": "the barrier to uniform reversal by the tetragonal structure, in meV per formula unit", "methods_and_checks": ["DFT, from structures that the learned potential PET-MAD proposed. Each semilocal functional has its own relaxations, and any other method is a single point on those of r²SCAN+rVV10. A film is a bulk cell, strained from its own composition's stress-free polar phase. A barrier is its top over the starting state, so it leaves out the larger climb from any lower structure on the way. Barriers have no measured values. The nearest checks against measurements follow, for r²SCAN+rVV10. The steepest slope of a uniform reversal's energy against its polarisation, on the route where it's least, against the coercive fields along c of (111) HfO2 films with Ce, Y or Zr: 7.7 times as large on 5 values (mark 50%). This missed our marks. Films switch by nuclei and moving walls."], "members": [{"member": "Ce", "r²SCAN+rVV10": 40.6, "r²SCAN": 41.1, "PBEsol": 34.4, "LDA": 42.2, "HSE06": 37.1}, {"member": "Ti", "r²SCAN+rVV10": 74.6, "r²SCAN": 72.0, "PBEsol": 69.3, "LDA": 66.5, "HSE06": 67.8}], "agreement": {"margin": 2.0, "all methods": {"on_each_member's_sign": {"agree": 2, "disagree": 0}, "on_each_pair's_order": {"agree": 1, "disagree": 0}}, "r²SCAN against r²SCAN+rVV10": {"on_each_member's_sign": {"agree": 2, "disagree": 0}, "on_each_pair's_order": {"agree": 1, "disagree": 0}, "mean_difference": -1.05, "mean_absolute_difference_as_percent_of_the_mean_size": 2.7, "mean_absolute_difference_in_changes_between_members_as_percent_of_their_mean_size": 9.1}, "PBEsol against r²SCAN+rVV10": {"on_each_member's_sign": {"agree": 2, "disagree": 0}, "on_each_pair's_order": {"agree": 1, "disagree": 0}, "mean_difference": -5.75, "mean_absolute_difference_as_percent_of_the_mean_size": 10.0, "mean_absolute_difference_in_changes_between_members_as_percent_of_their_mean_size": 2.6}, "LDA against r²SCAN+rVV10": {"on_each_member's_sign": {"agree": 2, "disagree": 0}, "on_each_pair's_order": {"agree": 1, "disagree": 0}, "mean_difference": -3.25, "mean_absolute_difference_as_percent_of_the_mean_size": 8.4, "mean_absolute_difference_in_changes_between_members_as_percent_of_their_mean_size": 28.5}, "HSE06 against r²SCAN+rVV10": {"on_each_member's_sign": {"agree": 2, "disagree": 0}, "on_each_pair's_order": {"agree": 1, "disagree": 0}, "mean_difference": -5.15, "mean_absolute_difference_as_percent_of_the_mean_size": 8.9, "mean_absolute_difference_in_changes_between_members_as_percent_of_their_mean_size": 9.7}}}, {"quantity": "the barrier to uniform reversal across the cation planes, in meV per formula unit", "methods_and_checks": ["DFT, from structures that the learned potential PET-MAD proposed. Each semilocal functional has its own relaxations, and any other method is a single point on those of r²SCAN+rVV10. A film is a bulk cell, strained from its own composition's stress-free polar phase. A barrier is its top over the starting state, so it leaves out the larger climb from any lower structure on the way. Barriers have no measured values. The nearest checks against measurements follow, for r²SCAN+rVV10. The steepest slope of a uniform reversal's energy against its polarisation, on the route where it's least, against the coercive fields along c of (111) HfO2 films with Ce, Y or Zr: 7.7 times as large on 5 values (mark 50%). This missed our marks. Films switch by nuclei and moving walls."], "members": [{"member": "Ce", "note": "Its own record lists a doubt. In PBEsol the band across the cation planes settled on another way than in r²SCAN+rVV10, so its top (134.4 meV per formula unit) isn't counted as this route's barrier. In LDA the band across the cation planes settled on another way than in r²SCAN+rVV10, so its top (136.0 meV per formula unit) isn't counted as this route's barrier.", "r²SCAN+rVV10": 131.7, "r²SCAN": 142.5, "HSE06": 156.9}, {"member": "Ti", "r²SCAN+rVV10": 102.8, "r²SCAN": 112.1, "PBEsol": 103.5, "LDA": 103.5, "HSE06": 122.2}], "agreement": {"margin": 2.0, "all methods": {"on_each_member's_sign": {"agree": 2, "disagree": 0}, "on_each_pair's_order": {"agree": 1, "disagree": 0}}, "r²SCAN against r²SCAN+rVV10": {"on_each_member's_sign": {"agree": 2, "disagree": 0}, "on_each_pair's_order": {"agree": 1, "disagree": 0}, "mean_difference": 10.1, "mean_absolute_difference_as_percent_of_the_mean_size": 8.6, "mean_absolute_difference_in_changes_between_members_as_percent_of_their_mean_size": 5.2}, "HSE06 against r²SCAN+rVV10": {"on_each_member's_sign": {"agree": 2, "disagree": 0}, "on_each_pair's_order": {"agree": 1, "disagree": 0}, "mean_difference": 22.3, "mean_absolute_difference_as_percent_of_the_mean_size": 19.0, "mean_absolute_difference_in_changes_between_members_as_percent_of_their_mean_size": 20.1}}}, {"quantity": "the barrier on the lowest free path found, in meV per formula unit", "methods_and_checks": ["DFT, from structures that the learned potential PET-MAD proposed. Each semilocal functional has its own relaxations, and any other method is a single point on those of r²SCAN+rVV10. A film is a bulk cell, strained from its own composition's stress-free polar phase. A barrier is its top over the starting state, so it leaves out the larger climb from any lower structure on the way. On a free path the rows of atoms needn't reverse in step, so its barrier depends on the cell's size. The main method is r²SCAN+rVV10. The other methods have only the saddle that is highest in the main one. Barriers have no measured values. The nearest checks against measurements follow, for r²SCAN+rVV10. The steepest slope of a uniform reversal's energy against its polarisation, on the route where it's least, against the coercive fields along c of (111) HfO2 films with Ce, Y or Zr: 7.7 times as large on 5 values (mark 50%). This missed our marks. Films switch by nuclei and moving walls."], "members": [{"member": "Ce", "r²SCAN+rVV10": 33.2, "r²SCAN": 35.5, "PBEsol": 27.0, "LDA": 18.5, "HSE06": 31.8}, {"member": "Ti", "note": "Its own record lists a doubt. In PET-MAD the free path passes through a structure 56 meV per formula unit below both polar states. The barrier that is given counts from the start, and the climb out of that structure is larger.", "r²SCAN+rVV10": 22.7, "r²SCAN": 23.4, "PBEsol": 20.1, "LDA": 22.9, "HSE06": 25.0}], "agreement": {"margin": 2.0, "all methods": {"on_each_member's_sign": {"agree": 2, "disagree": 0}, "on_each_pair's_order": {"agree": 0, "disagree": 1}}, "r²SCAN against r²SCAN+rVV10": {"on_each_member's_sign": {"agree": 2, "disagree": 0}, "on_each_pair's_order": {"agree": 1, "disagree": 0}, "mean_difference": 1.5, "mean_absolute_difference_as_percent_of_the_mean_size": 5.4, "mean_absolute_difference_in_changes_between_members_as_percent_of_their_mean_size": 15.2}, "PBEsol against r²SCAN+rVV10": {"on_each_member's_sign": {"agree": 2, "disagree": 0}, "on_each_pair's_order": {"agree": 1, "disagree": 0}, "mean_difference": -4.4, "mean_absolute_difference_as_percent_of_the_mean_size": 15.7, "mean_absolute_difference_in_changes_between_members_as_percent_of_their_mean_size": 34.3}, "LDA against r²SCAN+rVV10": {"on_each_member's_sign": {"agree": 2, "disagree": 0}, "on_each_pair's_order": {"agree": 0, "disagree": 1}, "mean_difference": -7.25, "mean_absolute_difference_as_percent_of_the_mean_size": 26.7, "mean_absolute_difference_in_changes_between_members_as_percent_of_their_mean_size": 141.9}, "HSE06 against r²SCAN+rVV10": {"on_each_member's_sign": {"agree": 2, "disagree": 0}, "on_each_pair's_order": {"agree": 1, "disagree": 0}, "mean_difference": 0.45, "mean_absolute_difference_as_percent_of_the_mean_size": 6.6, "mean_absolute_difference_in_changes_between_members_as_percent_of_their_mean_size": 35.2}}}, {"quantity": "the polarisation that reverses by the tetragonal structure, in μC/cm²", "methods_and_checks": ["DFT, from structures that the learned potential PET-MAD proposed. Each semilocal functional has its own relaxations, and any other method is a single point on those of r²SCAN+rVV10. A film is a bulk cell, strained from its own composition's stress-free polar phase. The nearest checks against measurements follow, for r²SCAN+rVV10. The polarisation by the tetragonal route, against spontaneous ones inferred from Y-doped HfO2 films: 12% off on 3 values (mark 20%). This met our marks. That polarisation, against √3 times the remanent one of (111) HfO2 films with Ce, Y or Zr: 2.1 times as large on 5 values (mark 20%); the changes are 46% off; 2 of 2 go the right way. This missed our marks. A remanent value counts only the part of a film that is polar and switches."], "members": [{"member": "Ce", "r²SCAN+rVV10": 53.6, "r²SCAN": 52.2, "PBEsol": 53.3, "LDA": 53.8}, {"member": "Ti", "r²SCAN+rVV10": 62.7, "r²SCAN": 60.1, "PBEsol": 63.2, "LDA": 65.0}], "agreement": {"margin": 0.3, "all methods": {"on_each_member's_sign": {"agree": 2, "disagree": 0}, "on_each_pair's_order": {"agree": 1, "disagree": 0}}, "r²SCAN against r²SCAN+rVV10": {"on_each_member's_sign": {"agree": 2, "disagree": 0}, "on_each_pair's_order": {"agree": 1, "disagree": 0}, "mean_difference": -2.0, "mean_absolute_difference_as_percent_of_the_mean_size": 3.4, "mean_absolute_difference_in_changes_between_members_as_percent_of_their_mean_size": 13.2}, "PBEsol against r²SCAN+rVV10": {"on_each_member's_sign": {"agree": 2, "disagree": 0}, "on_each_pair's_order": {"agree": 1, "disagree": 0}, "mean_difference": 0.1, "mean_absolute_difference_as_percent_of_the_mean_size": 0.7, "mean_absolute_difference_in_changes_between_members_as_percent_of_their_mean_size": 8.8}, "LDA against r²SCAN+rVV10": {"on_each_member's_sign": {"agree": 2, "disagree": 0}, "on_each_pair's_order": {"agree": 1, "disagree": 0}, "mean_difference": 1.25, "mean_absolute_difference_as_percent_of_the_mean_size": 2.1, "mean_absolute_difference_in_changes_between_members_as_percent_of_their_mean_size": 23.1}}}, {"quantity": "the polarisation that reverses across the cation planes, in μC/cm²", "methods_and_checks": ["DFT, from structures that the learned potential PET-MAD proposed. Each semilocal functional has its own relaxations, and any other method is a single point on those of r²SCAN+rVV10. A film is a bulk cell, strained from its own composition's stress-free polar phase. The nearest checks against measurements follow, for r²SCAN+rVV10. The polarisation by the tetragonal route, against spontaneous ones inferred from Y-doped HfO2 films: 12% off on 3 values (mark 20%). This met our marks. That polarisation, against √3 times the remanent one of (111) HfO2 films with Ce, Y or Zr: 2.1 times as large on 5 values (mark 20%); the changes are 46% off; 2 of 2 go the right way. This missed our marks. A remanent value counts only the part of a film that is polar and switches."], "members": [{"member": "Ce", "r²SCAN+rVV10": 70.6, "r²SCAN": 71.3, "PBEsol": 71.2, "LDA": 72.7}, {"member": "Ti", "r²SCAN+rVV10": 65.3, "r²SCAN": 67.0, "PBEsol": 65.1, "LDA": 65.6}], "agreement": {"margin": 0.3, "all methods": {"on_each_member's_sign": {"agree": 2, "disagree": 0}, "on_each_pair's_order": {"agree": 1, "disagree": 0}}, "r²SCAN against r²SCAN+rVV10": {"on_each_member's_sign": {"agree": 2, "disagree": 0}, "on_each_pair's_order": {"agree": 1, "disagree": 0}, "mean_difference": 1.2, "mean_absolute_difference_as_percent_of_the_mean_size": 1.8, "mean_absolute_difference_in_changes_between_members_as_percent_of_their_mean_size": 18.9}, "PBEsol against r²SCAN+rVV10": {"on_each_member's_sign": {"agree": 2, "disagree": 0}, "on_each_pair's_order": {"agree": 1, "disagree": 0}, "mean_difference": 0.2, "mean_absolute_difference_as_percent_of_the_mean_size": 0.6, "mean_absolute_difference_in_changes_between_members_as_percent_of_their_mean_size": 15.1}, "LDA against r²SCAN+rVV10": {"on_each_member's_sign": {"agree": 2, "disagree": 0}, "on_each_pair's_order": {"agree": 1, "disagree": 0}, "mean_difference": 1.2, "mean_absolute_difference_as_percent_of_the_mean_size": 1.8, "mean_absolute_difference_in_changes_between_members_as_percent_of_their_mean_size": 34.0}}}]}